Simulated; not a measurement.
{"formula": "BaCN2", "space_group": "R-3m", "property": "electronic permittivity and Born charges", "method": {"name": "HSE06 perturbation theory, with the ions held, on the structure from r²SCAN", "program": "dft", "known_error": "In our tests of HSE06 on 19 crystals without moments, the electronic permittivity was typically 2% from the measured one, and at worst 35% too low."}, "notes": ["The indices and the reflectance, at normal incidence, hold well below the gap and above the vibrations, and the polarisability is by Clausius and Mossotti's relation. A single permittivity is a mean over directions, and the single index and the reflectance follow from the mean electronic permittivity. The principal indices are listed lowest first, and the birefringence is their spread.", "Tensors have x along a and y in the plane of a and b, and a Born tensor is that of the atom at its site's listed position, with a row for each direction of the field.", "The structure's stability wasn't tested in HSE06.", "The remaining notes are on the crystal's structure and ground state.", "The gap in r²SCAN is typically 20 to 30% too narrow, by our tests."], "values": {"electronic_permittivity": 3.01, "refractive_index": 1.74, "principal_refractive_indices": [1.597, 1.597, 1.985], "birefringence": 0.388, "reflectance_below_the_gap": 0.072, "electronic_polarisability_Å3_per_formula_unit": 7.85, "electronic_permittivity_tensor": [[2.55, 0, 0], [0, 2.55, 0], [0, 0, 3.94]], "born_charges_e": [{"site": "Ba", "mean": 2.68, "tensor": [[2.69, 0, 0], [0, 2.69, 0], [0, 0, 2.65]]}, {"site": "C", "mean": 1.6, "tensor": [[-0.29, 0, 0], [0, -0.29, 0], [0, 0, 5.36]]}, {"site": "N", "mean": -2.14, "tensor": [[-1.2, 0, 0], [0, -1.2, 0], [0, 0, -4.01]]}]}, "structure": {"cell": {"a": 4.304, "c": 15.31}, "sites": [["Ba", "3a", 0, 0, 0], ["C", "3b", 0, 0, 0.5], ["N", "6c", 0, 0, 0.4195]], "relaxed_in": "r²SCAN", "starting_structure": "a calculated one from the Materials Project"}, "ground_state": {"method": "r²SCAN", "program": "dft", "energy_above_hull_meV_per_atom": 10, "magnetic_order": "none"}, "notes_on_the_results": {"notes": ["The remaining notes are on the crystal's structure and ground state.", "The crystal lies 10 meV per atom above another structure of this formula, one from our own calculations in space group I4/mcm."]}, "run_times": {"this_property": ["HSE06 single point (4 atoms, 36 k-points): 6 s on 16 vCPUs (Intel Xeon).", "HSE06 DFPT permittivity and Born charges with their ground state (4 atoms, 36 k-points, further k-points of its own for the field's response): 18 s on 16 vCPUs (Intel Xeon).", "Together these used 6.4 vCPU-minutes."]}}